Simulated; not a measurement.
{"formula": "La4CuGa3", "space_group": "P4/mmm", "property": "optical response and colour of a metal", "method": {"name": "r²SCAN", "program": "dft", "known_error": "In our tests on 21 metals, its reflectance near 633 nm missed the measured one by 4 percentage points in the median, but by 19 to 28 in copper, TiN and AuAl₂, and in an earlier test by 38 in VN."}, "notes": ["The spectrum is that of independent particles, without local fields or spin–orbit coupling. The free electrons' damping isn't calculated, but taken as 0.1 eV. The transitions between bands are smeared by 0.1 eV, and their lifetimes, which would smooth peaks and dips, are left out.", "A reflectance is a flat surface's at normal incidence, and the colour is that of its mirror reflection in daylight. They and ε are means over polarisations. The film is free-standing and has that mean ε, and the sunlight is AM1.5G. The sphere is far smaller than the wavelength, and a value for a range is a mean over photon energy. The dip is the lowest clear local minimum from 390 to 750 nm, and its place is only rough.", "r²SCAN misplaces the f levels of La, so the transitions from or to them are unreliable.", "The lowest plasmon is taken as the first energy at which ε₁ rises through zero with an ε₂ under 2, or under 5 if that zero is sharp. The strongest peak of energy loss can lie far higher. Over 8 eV ε₁ often grazes zero, so the plasmon can be many eV wide, and another zero could have counted. Its energy hasn't been tested against measurement."], "structure": {"cell": {"a": 3.662, "c": 15.631}, "sites": [["La", "2g", 0, 0, 0.1183], ["La", "2g", 0, 0, 0.3716], ["Cu", "1c", 0.5, 0.5, 0], ["Ga", "1d", 0.5, 0.5, 0.5], ["Ga", "2h", 0.5, 0.5, 0.2412]], "relaxed_in": "r²SCAN", "starting_structure": "a calculated one from the Alexandria database"}, "values": {"unscreened_plasma_energy_of_free_electrons_eV": 3.58, "least_unscreened_plasma_energy_over_polarisations_eV": 3.49, "polarisation_of_plasmon_and_onset": "none, as they are those of the mean ε", "lowest_plasmon_eV": 11.75, "interband_onset_eV": null, "reflectance_percent": {"450 nm": 60, "550 nm": 66, "633 nm": 60, "650 nm": 60}, "permittivity_at_633_nm": {"ε1": -3.8, "ε2": 25}, "dip_in_reflectance": {"wavelength_nm": 630, "reflectance_percent": 60}, "interband_ε2": {"0.5 eV": 36, "0.75 eV": 36, "1 eV": 44, "1.25 eV": 35, "1.5 eV": 33, "2 eV": 25, "3 eV": 9.5, "5 eV": 7.4}, "plasmonic_quality_−ε1/ε2_at_633_nm": 0.16, "colour_CIELAB": {"L*": 84, "a*": -5, "b*": 4, "C*": 6}, "sunlight_absorbed_by_an_opaque_piece_percent": 38, "daylight_through_a_10_nm_film_percent": 19, "width_of_hyperbolic_range_eV": 0.0, "absorption_of_a_small_sphere_in_water_um2_per_um3": {"400 to 700 nm": 18, "700 to 1350 nm": 4.2}, "mean_interband_ε2_from_800_to_2500_nm": 37}, "ground_state": {"method": "r²SCAN", "program": "dft", "energy_above_hull_meV_per_atom": 80, "magnetic_order": "none"}, "notes_on_the_results": {"notes": ["The free electrons' plasma energy is 3.58 eV (3.6 across c and 3.5 along c). The mean ε₁ first rises through zero at 0.62 eV, but with an ε₂ of 43 that is too damped to count as a plasmon. The lowest zero that is sharp, or has little loss, is the plasmon at 11.75 eV.", "Up to 8 eV, the mean ε₂ of the transitions between bands has local peaks of 43 at 1.0 eV and 7.6 at 5.0 eV. It is already over 1 at 0.3 eV, the lowest energy that is looked at, so no onset is given. A clear window, in which it stays under 1 just above the plasmon, is looked for only where the plasmon lies under 5 eV.", "At 633 nm, depending on the polarisation, it reflects 61% across c and 57% along c, a contrast of 5 points by the unrounded values.", "Between 0.5 and 5 eV, a small sphere of it in water absorbs with its most prominent peak at 4.44 eV, where its cross-section for each volume is 75 μm² per μm³ and ε is −1.2 + 4.8i for the polarisation that absorbs most. The sphere's plasmon needs ε₁ near −3.5 and a small ε₂.", "From 0.58 eV to 1.12 eV, ε₁ is negative for one polarisation and positive for another, and that is the widest of several such stretches. But to count as hyperbolic it has to be larger in size than ε₂ in both, and no such range is 0.05 eV wide. Within that stretch it comes nearest at 0.68 eV, where ε is 9.9 + 33i across c and −9.2 + 54i along c."]}, "run_times": {"this_property": ["r²SCAN single point with independent-particle optics (8 atoms, 288 k-points, 160 bands, k·p interpolation between the k-points): 1.9 min on 4 vCPUs (AMD EPYC)."]}}